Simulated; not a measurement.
{"formula": "Cu2CdGeS4", "space_group": "Pmn2_1", "property": "Seebeck coefficient against doping and temperature", "of": {"carriers": "holes"}, "method": {"name": "Boltzmann equation at a constant relaxation time, on HSE06's bands with spin–orbit coupling, as our own script fitted them to its levels and r²SCAN's", "program": "The DFT code and BoltzTraP2 26.3.1", "known_error": "In our tests on 16 doped crystals with gaps under 1 eV in r²SCAN, it missed 66 measured coefficients by 20 μV/K in the median, and nine in ten by under 70."}, "notes": ["BoltzTraP2 interpolated the bands from 110 k-points that symmetry leaves distinct, and misses further points near the edges by about 2 meV.", "Each mass is that of one parabolic band with as many holes and the same conductivity or Seebeck coefficient.", "The values without an axis are for grains of all orientations side by side.", "While one sign of carrier conducts, the coefficient depends on how the relaxation time changes with energy, and not on its length. The second set of values has scattering in proportion to the density of states, which in doped crystals missed measurements by more, nearly always falling short, and sometimes had the wrong sign.", "Doping only moves the Fermi level in the static crystal's bands, which is crude at 10²¹ per cm³. Phonon drag and polarons are left out, and whether the crystal can be so doped or so heated isn't calculated.", "The remaining notes are on the crystal's structure and ground state.", "r²SCAN puts Cu's and Ag's filled d levels too high, so such a compound's gap is typically 0.6 to 1.1 eV too narrow, and can close."], "caution": "Some of these results are doubtful; see the notes after them.", "structure": {"cell": {"a": 7.698, "b": 6.536, "c": 6.293}, "sites": [["Cu", "4b", 0.2494, 0.172, 0], ["Cd", "2a", 0, 0.3423, 0.498], ["Ge", "2a", 0, 0.6776, 0.9958], ["S", "2a", 0, 0.3451, 0.9027], ["S", "2a", 0, 0.7047, 0.3523], ["S", "4b", 0.2304, 0.8449, 0.863]], "relaxed_in": "r²SCAN", "starting_structure": "a measured one from the Crystallography Open Database"}, "values": {"net_doping_per_cm3": [1e+18, 1e+19, 1e+20, 1e+21], "seebeck_coefficient_microvolt_per_K": {"300 K": [514, 322, 161, 68], "600 K": [650, 453, 267, 118], "900 K": [721, 523, 329, 156]}, "seebeck_coefficient_with_scattering_by_density_of_states_microvolt_per_K": {"300 K": [424, 233, 83, 32], "600 K": [548, 351, 171, 60], "900 K": [623, 425, 235, 86]}, "seebeck_coefficient_by_axis_microvolt_per_K": {"a": {"300 K": [488, 295, 140, 69], "600 K": [632, 435, 253, 119], "900 K": [713, 515, 323, 157]}, "b": {"300 K": [556, 360, 179, 56], "600 K": [656, 458, 265, 102], "900 K": [712, 514, 318, 140]}, "c": {"300 K": [543, 348, 181, 76], "600 K": [678, 481, 291, 129], "900 K": [742, 544, 348, 166]}}, "conductivity_over_relaxation_time_1e18_per_ohm_m_s": {"300 K": [0.029, 0.29, 2.6, 22], "600 K": [0.025, 0.25, 2.4, 21], "900 K": [0.022, 0.22, 2.2, 20]}, "conductivity_over_relaxation_time_by_axis_1e18_per_ohm_m_s": {"a": {"300 K": [0.05, 0.48, 3.7, 27], "600 K": [0.034, 0.34, 3.2, 26], "900 K": [0.029, 0.29, 2.8, 25]}, "b": {"300 K": [0.02, 0.21, 2.2, 19], "600 K": [0.021, 0.21, 2.1, 17], "900 K": [0.018, 0.18, 1.8, 15]}, "c": {"300 K": [0.018, 0.18, 1.8, 21], "600 K": [0.019, 0.19, 1.9, 20], "900 K": [0.019, 0.19, 1.9, 19]}}, "undoped_seebeck_coefficient_microvolt_per_K": {"900 K": -658}, "undoped_seebeck_coefficient_with_scattering_by_density_of_states_microvolt_per_K": {"900 K": -931}, "undoped_seebeck_coefficient_by_axis_microvolt_per_K": {"a": {"900 K": -576}, "b": {"900 K": -690}, "c": {"900 K": -712}}, "undoped_conductivity_over_relaxation_time_1e18_per_ohm_m_s": {"900 K": 0.00017}, "undoped_conductivity_over_relaxation_time_by_axis_1e18_per_ohm_m_s": {"a": {"900 K": 0.00017}, "b": {"900 K": 0.00015}, "c": {"900 K": 0.00017}}, "undoped_carriers_of_each_sign_per_cm3": {"900 K": 1200000000000000.0}, "fermi_level_below_the_valence_band_top_eV": {"300 K": [-0.09, -0.02, 0.05, 0.21], "600 K": [-0.24, -0.12, 0.0, 0.19], "900 K": [-0.43, -0.25, -0.07, 0.16]}, "conductivity_mass_in_electron_masses": {"300 K": [0.96, 0.98, 1.1, 1.3], "600 K": [1.1, 1.1, 1.2, 1.3], "900 K": [1.3, 1.3, 1.3, 1.4]}, "seebeck_mass_in_electron_masses": {"300 K": [1.2, 1.2, 1.5, 2.3], "600 K": [1.7, 1.7, 1.8, 2.2], "900 K": [1.9, 1.9, 2.0, 2.1]}, "highest_power_factor_over_relaxation_time_1e10_W_per_m_K2_s": {"300 K": 10, "600 K": 30, "900 K": 48}, "doping_at_that_power_factor_per_cm3": {"300 K": 9e+20, "600 K": 9e+20, "900 K": 1e+21}, "seebeck_coefficient_at_that_power_factor_microvolt_per_K": {"300 K": 72, "600 K": 122, "900 K": 156}, "with_a_coefficient_of_at_least_100_microvolt_per_K": {"highest_power_factor_over_relaxation_time_1e10_W_per_m_K2_s": {"300 K": 8.8}, "doping_at_that_power_factor_per_cm3": {"300 K": 4e+20}, "seebeck_coefficient_at_that_power_factor_microvolt_per_K": {"300 K": 101}}, "gap_of_these_bands_eV": 1.67}, "ground_state": {"method": "r²SCAN", "program": "dft", "energy_above_hull_meV_per_atom": 0, "magnetic_order": "none"}, "notes_on_the_results": {"notes": ["The bands are r²SCAN's, corrected by a fit to HSE06's own levels at 38 k-points. Near the edges the fit misses a point that is left out of it by about 6 meV, on average.", "The bands have a gap of 1.67 eV, against a gap of 0.80 eV in r²SCAN with spin–orbit coupling.", "Within 0.3 eV of their top, the valence bands have maxima at Γ (one valley), at Γ (one valley, 0.06 eV lower) and at Γ (one valley, 0.13 eV lower).", "The undoped values hang on the gap, and the coefficient above all on the assumption that electrons and holes have the same relaxation time. At 900 K they hold only for a perfect crystal, since a real one's defects can outnumber so few carriers. At 900 K the coefficient can be tens of μV/K off, since the sums count no state over 18 kT from the Fermi level. At 300 and 600 K the gap is too wide for the sums to give them.", "The highest power factor is sought among the dopings of 10¹⁷ to 10²¹ per cm³ that give the coefficient the carriers' own sign, and leave the Fermi level within 0.5 eV of the gap. At 900 K it is still rising at one of those limits. At 300 K its coefficient is under 100 μV/K in size, so the carriers' own conduction of heat would leave a poor thermoelectric."]}, "run_times": {"this_property": ["r²SCAN+SOC single point with band energies, 6 runs (16 atoms, 72 k-points): from 27 s (bands at 2 k-points) to 97 s (bands at 76 k-points) on 16 vCPUs (AMD EPYC), summing to 4.8 min.", "Gaussian-process model of a hybrid's correction to the bands, 3 runs: 2 s each on 4 vCPUs (AMD EPYC), summing to 6 s.", "HSE06+SOC single point with band energies, 5 runs (16 atoms, 3×3×3 k-mesh, bands at 6 k-points, light settings): 2.5 to 3.4 min each on 32 vCPUs (AMD EPYC), summing to 14 min.", "BoltzTraP2, band interpolation and Boltzmann transport (16 atoms, 18 bands, 110 irreducible k-points): 12 s on 4 vCPUs (AMD EPYC).", "BoltzTraP2, band interpolation and search for valleys (16 atoms, 18 bands, 110 irreducible k-points): 8 s on 4 vCPUs (AMD EPYC).", "Together these used 9.0 vCPU-hours."]}}